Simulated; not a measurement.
{"formula": "NaLiGeSe3", "space_group": "Cmcm", "property": "orbital make-up of the electronic states", "method": {"name": "r²SCAN+rVV10, with Löwdin's projections of the states", "program": "our DFT code", "known_error": "In our tests on 61 crystals, our DFT code and VASP agreed within 0.05 eV on a centre and 1 point on a share nine times in ten, but another choice of orbitals often changes a share by 10 to 60% of itself, and typically moves a centre by 0.1 eV, or by 0.3 for an early metal's d and 0.7 for a metal's p."}, "notes": ["Our DFT code projects the states on free atoms' orbitals, made orthogonal by Löwdin's method, and our own script averages over energy, so counts and shares are approximate.", "A shell's centre is the mean energy of the middle 80% of its filled states, over all its element's atoms, and its marks are the means around their 10% and 90% points. Its count includes its share of the bonds, so a formally empty shell has one too.", "Energies are from the valence-band top, and states are counted down to −17 eV. A shell may have gaps between its marks, so its centre is a mean and needn't be a level. Weight in a distant band can pull a mark far out, and the centre too.", "The shares of the highest filled and the lowest empty state are means over any states that are degenerate with them. Those within 0.3 eV can differ, since a flatter band nearby can outweigh that state.", "The rest of the states lies in shells that aren't named, such as most elements' outer s, or in no orbital, as between the atoms. Most metals' empty p shells aren't projected on, so their neighbours' counts and shares take in part of that weight.", "These states are calculated without spin–orbit coupling, which would split Se 4p."], "caution": "The crystal's structure or ground state is in some doubt; see the notes after the results.", "structure": {"cell": {"a": 3.807, "b": 13.546, "c": 10.833}, "sites": [["Na", "4c", 0, 0.2421, 0.25], ["Li", "4a", 0, 0, 0], ["Ge", "4c", 0, 0.5414, 0.25], ["Se", "4c", 0, 0.9241, 0.25], ["Se", "8f", 0, 0.3654, 0.5739]], "relaxed_in": "r²SCAN+rVV10", "starting_structure": "a calculated one from the Alexandria database"}, "values": {"filled_shells": {"Ge 4s": {"electrons_per_atom": 1.3, "centre_eV": -9.93, "lower_mark_eV": -14.5, "upper_mark_eV": -7.4}, "Ge 4p": {"electrons_per_atom": 2.3, "centre_eV": null, "lower_mark_eV": null, "upper_mark_eV": -3.1}, "Se 4p": {"electrons_per_atom": 4.7, "centre_eV": -2.45, "lower_mark_eV": -5.2, "upper_mark_eV": -0.8}}, "shares_within_0.3_eV_of_the_valence_band_top_percent": {"Se 4p": 98, "the rest": 2}, "shares_within_0.3_eV_of_the_conduction_band_bottom_percent": {"Se 4p": 39, "Ge 4s": 24, "Ge 4p": 18, "the rest": 19}, "shares_of_the_highest_filled_state_percent": {"Se 4p": 99, "the rest": 1}, "shares_of_the_lowest_empty_state_percent": {"Se 4p": 34, "Ge 4s": 24, "Ge 4p": 17, "the rest": 24}}, "ground_state": {"method": "r²SCAN+rVV10", "program": "our DFT code", "energy_above_hull_meV_per_atom": 53, "magnetic_order": "none"}, "notes_on_the_results": {"notes": ["Part of Ge 4p lies far down, among the s bands, which pull its lower mark down to −13.1 eV, and can pull its centre too, which comes out at −5.96 eV, so neither is given as a value.", "The remaining notes are on the crystal's structure and ground state.", "In r²SCAN+rVV10, a gap as narrow as this crystal's is often half the real one, or less."]}, "run_times": {"this_property": ["Our DFT code, r²SCAN+rVV10 single point with density of states (12 atoms, 192 k-points, 1,125-point k-mesh for the density of states): 63 s on 16 vCPUs (Intel Xeon)."]}}